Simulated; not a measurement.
{"formula": "ZnGa3ON3", "space_group": "P1", "property": "point defect", "of": {"defect": "Zn vacancy", "site": ["Zn", "1a", 0.1609, 0.8238, 0.2469]}, "method": {"name": "r²SCAN supercell at one k-point, searched from several starting structures in PBEsol, corrected for its size, and set against HSE06's band edges", "program": "VASP 6.6.1, with our DFT code for the band edges and the permittivity, and pydefect 0.10.1 for the correction", "known_error": "This sort of defect wasn't checked systematically, but donors' levels deeper than 0.1 eV were 0.4 eV from measured ones on average, and anion vacancies' 0.6 eV, and localised holes were up to 0.8 eV too deep; formation energies were 0.5 eV off for Schottky and Frenkel pairs, nearly all in halides, and a like calculation of neutral oxygen vacancies was 0.8 eV off."}, "notes": ["At a charge of 0 or above, the vacancy's holes can bond the anions around it in many ways. So further starting structures brought those anions together, or moved one towards the empty site. The most promising new structures, if any, were also relaxed in r²SCAN, and count where it finds them clearly lower. A still lower one isn't ruled out.", "The remaining notes are on the crystal's structure and ground state.", "The gap of an oxide of Zn, Cd, In or tetravalent Sn in r²SCAN is often half the real one."], "caution": "Some of these results are doubtful; see the notes after them.", "values": {"host_band_gap_eV": 2.61, "stable_charges": null, "transition_levels": [{"charges": "0/-1", "above_valence_band_eV": null, "below_conduction_band_eV": null}, {"charges": "-1/-2", "above_valence_band_eV": 1.84, "below_conduction_band_eV": 0.77, "kind": "hole localised at the defect"}], "formation_energy_with_fermi_level_at_valence_band_top_eV": {"+2": 3.51, "0": null, "-1": 5.49, "-2": 7.32}, "formation_energy_with_fermi_level_in_mid_gap_eV": 4.18, "growth_for_these_energies": {"chemical_potentials_from_elements_at_0_K_eV": {"Zn": 0.0}, "in_equilibrium_with": ["the phases into which the crystal would decompose, in its place", "elemental Zn", "solid GaN from the Materials Project", "solid ZnGaON from our own calculations", "solid ZnGa₂O₄ from the Materials Project"]}, "unpaired_electrons": {"-1": 1, "-2": 0}}, "structure": {"cell": {"a": 6.395, "b": 6.395, "c": 10.393, "alpha": 90.03, "beta": 90.05, "gamma": 119.99}, "sites": [["Zn", "1a", 0, 0, 0], ["Zn", "1a", 0.1609, 0.8238, 0.2469], ["Zn", "1a", 0.4902, 0.496, 0.4992], ["Zn", "1a", 0.6615, 0.8387, 0.7503], ["Ga", "1a", 0.1494, 0.3239, 0.7559], ["Ga", "1a", 0.1569, 0.3376, 0.2557], ["Ga", "1a", 0.1579, 0.8303, 0.7543], ["Ga", "1a", 0.4832, 0.9973, 0.0055], ["Ga", "1a", 0.4829, 0.487, 0.0044], ["Ga", "1a", 0.5011, 0.0031, 0.5057], ["Ga", "1a", 0.6481, 0.828, 0.2561], ["Ga", "1a", 0.6577, 0.3231, 0.7541], ["Ga", "1a", 0.6584, 0.3285, 0.2543], ["Ga", "1a", 0.983, 0.4841, 0.5039], ["Ga", "1a", 0.985, 0.0023, 0.5061], ["Ga", "1a", 0.9913, 0.4963, 0.0042], ["O", "1a", 0.1554, 0.8286, 0.4501], ["O", "1a", 0.4846, 0.4846, 0.7016], ["O", "1a", 0.6442, 0.8216, 0.9498], ["O", "1a", 0.9831, 1.0011, 0.1995], ["N", "1a", 0.1498, 0.326, 0.4403], ["N", "1a", 0.1599, 0.338, 0.9402], ["N", "1a", 0.16, 0.8228, 0.9407], ["N", "1a", 0.4841, 0.9993, 0.69], ["N", "1a", 0.4898, 0.4957, 0.1915], ["N", "1a", 0.4992, 0.0016, 0.1899], ["N", "1a", 0.6564, 0.3294, 0.9406], ["N", "1a", 0.6594, 0.3262, 0.4404], ["N", "1a", 0.6602, 0.8367, 0.441], ["N", "1a", 0.9837, 0.4865, 0.19], ["N", "1a", 0.9896, 0.4962, 0.6905], ["N", "1a", 0.9998, 0.9996, 0.6908]], "relaxed_in": "r²SCAN", "starting_structure": "a calculated one from the Open Quantum Materials Database"}, "ground_state": {"method": "r²SCAN", "program": "our DFT code", "energy_above_hull_meV_per_atom": 32, "magnetic_order": "none"}, "notes_on_the_results": {"notes": ["Charges from +2 to −2 were calculated, in a supercell of 96 atoms whose images lie 11.1 Å apart. There, at one mean-value k-point, away from Γ, VASP relaxed 34 defect structures with PBEsol, and then, with r²SCAN, the best at each charge that the defect held. A relaxation stops, often at its first step in the second functional, once it is predicted to gain under 4 meV more in the first or 8 meV in the second, and that gain is counted. One that runs out of steps may have up to 50 meV left. The size correction (after Kumagai and Oba) uses a static permittivity of 9.6 to 10.9 by axis. Of three sites it is on the one that is lowest at a charge of −2, by 0.08 and 0.83 eV in PBEsol. Its other charges were started only there, and on another site its levels may differ. Of the four sites that Zn has, only three were calculated.", "Aligned by the mean electrostatic potential, HSE06's valence-band top lies 0.64 eV below r²SCAN's, and its conduction-band bottom 0.30 eV above r²SCAN's, whose gap is 1.67 eV with the supercell's settings. Unless it is said below, a deep level stays put while those edges move, so its depth changes by that edge's shift.", "The level (0/−1) isn't given: a further hole may well be held like the one before it, but this method can't show how deeply. At the level (−1/−2) the hole is localised on a single N (one with 3 Ga neighbours). Its energy is taken from the orbital that it empties, in the distorted cell with that orbital filled, since r²SCAN would spread it out, and moves with the valence-band top from r²SCAN to HSE06.", "At a charge of −2, its 2 nearest N (at first 1.96 Å away) move about 0.05 Å outwards, and its 2 nearest O (at first 2.03 to 2.11 Å away) move about 0.15 Å outwards. At a charge of +2, one N atom nearby moves 1.1 Å, and then has 1 N at 1.26 Å, while one other N atom moves 1.1 Å. At a charge of −1 the defect has the localised hole. 63% of its orbital is on one N, with 7% on another N nearby. The first N's 3 bonds to Ga, of 1.86 Å, lengthen by 0.06 Å.", "By these energies the crystal can't form from N₂ and O₂ at 1000 K and 1 bar (−1.03 eV for N and −1.10 eV for O), so, of the growths that its competing phases allow, the one that needs the least of those gases is taken, whether or not it is the best. These energies put the crystal 32 meV per atom above its competing phases of other formulas, so it is taken as level with them, which narrows the chemical potentials' range or fixes them.", "The following capture's numbers are only for information, and aren't settled, since the energy of one of its two charges isn't. At a charge of +2 the defect can capture an electron from the conduction-band bottom, which frees 1.59 eV. The atoms then move, by 2.2 amu^½ Å in mass-weighted distance, and give 0.85 eV to phonons, so the emission peaks at 0.74 eV. Of that relaxation, 0.17 eV is the correction for the cell's size, mostly for the ions' polarisation beyond it. The motion and its forces are only those within the cell. By the forces that set off that motion, the phonons' mean energy is 103 meV, and so the Huang–Rhys factor is 8.3. That makes the band 0.70 eV wide at half its height in the cold, and 0.71 eV at 300 K. The two states' parabolas cross 0.16 eV up, which is the classical barrier to capture without light. Any error in HSE06's gap passes into these energies. This capture is at the level (+2/+1), 1.02 eV above the valence-band top and 1.59 eV below the conduction-band bottom. That isn't among the levels above, since the state at a charge of +1 misses being stable by 0.36 eV where it comes nearest. In that state, with one unpaired electron and 83% of the atoms' spin on two N, one N atom nearby moves 1.0 Å, and then has 1 N at 1.38 Å, while one other N atom moves 1.0 Å.", "These further numbers aren't settled. By r²SCAN's own states, at +2, +1, 0, −1 and −2, without the trapped one, (0/−1) lies 0.94 eV inside the valence band, and (+2/−1) lies 0.66 eV above the valence-band top.", "With the Fermi level at the valence-band top, Ga on Zn's site and a distant vacancy of Ga together cost 2.5 eV less, so there this vacancy may turn into such a pair. Whether a charge more positive than 0 is stable isn't known, since that turns on an energy that this method can't give.", "These numbers aren't settled, and are only for information. The charges that came out stable are +2, −1 and −2. With the Fermi level at the valence-band top, the formation energy came out at 4.53 eV at a charge of +1 and 5.38 eV or less at 0. A bound isn't a run's energy, but that of the next charge with a weakly bound carrier added. Counted from the valence-band top, the runs put the level (+2/−1) at 0.66 eV.", "Only the nearest neighbours are listed, so longer bonds may be left out. HSE06 often makes so wide a gap too narrow, by a few tenths of an eV or, in the widest, by over 2 eV, so levels may lie further from one edge or both than is given, and one just inside the true gap may be missed. The edges' error also passes into the formation energies of charged states, and of those with a shallow or localised carrier."]}, "run_times": {"this_property": ["Our DFT code, r²SCAN single point (32 atoms, 32 k-points): 27 s on 4 vCPUs (Intel Xeon 6975P-C).", "Our DFT code, HSE06 single point (32 atoms, 32 k-points): 8.1 min on 16 vCPUs (AMD EPYC).", "Our DFT code, r²SCAN single point with band energies (32 atoms, 60 k-points, bands at 4 k-points): 56 s on 16 vCPUs (Intel Xeon).", "Our DFT code, r²SCAN DFPT Γ-point phonons, permittivity and Born charges with their ground state (32 atoms, 60 k-points, 120-point k-mesh for the density and further k-points of its own for the field's response): 13 min on 16 vCPUs (AMD EPYC).", "pydefect, finite-size charge corrections, 35 runs: 2 to 4 s each on 4 vCPUs (AMD EPYC), summing to 88 s.", "Its runs, timed or not, include those on the perfect crystal, and any on an element, but not those behind its hull of competing phases."]}}